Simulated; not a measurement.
{"formula": "LiBiF4", "space_group": "I4_1/a", "property": "surface energy and band edges", "of": {"face": "(1 0 1)", "termination": "F, with Li at 0.37 Å beneath it as cut"}, "method": {"name": "r²SCAN on a slab, with HSE06 for the band edges that are marked so", "program": "dft", "known_error": "In our tests on ten faces, ionisation energies were on average 0.4 eV off in HSE06 and 0.8 in r²SCAN, and up to 1.1 and 1.7 too low (MgO), and seven faces' affinities 0.3 and 0.4 eV off on average, and up to 0.9 and 1.2; the surface energy is untested."}, "notes": ["The band edges are the crystal's own, and leave out the face's states in the gap.", "The cut breaks 6.1 Bi–F (2.34 Å) and 6.1 Li–F (1.89 Å) bonds per nm², for the two new faces together.", "The slab is bare and stoichiometric. A learned potential (PET-OMat) chose its cut and starting positions, from which r²SCAN relaxed it, with its middle held. A reconstruction may have been missed.", "The remaining notes are on the crystal's structure and ground state.", "Without spin–orbit coupling, the gap in r²SCAN of a compound of Pb, Bi or Po can be far wider than the real one, as it is in PbTe and Bi₂Te₃.", "With spin–orbit coupling a gap in r²SCAN is usually too narrow, so it needn't be nearer the real one than the gap without."], "caution": "The crystal's structure or ground state is in some doubt; see the notes after the results.", "structure": {"origin_choice": 2, "cell": {"a": 5.264, "c": 11.239}, "sites": [["Li", "4a", 0, 0.25, 0.125], ["Bi", "4b", 0, 0.25, 0.625], ["F", "16f", 0.158, 0.0243, 0.795]], "relaxed_in": "r²SCAN", "starting_structure": "a measured one from the Crystallography Open Database", "slab": {"atoms": 60, "thickness_A": 23.8, "surface_cell": {"a": 5.26, "b": 6.74, "gamma": 113.0}}}, "values": {"surface_energy_J_per_m2": 0.43, "ionisation_energy_eV": 7.85, "electron_affinity_eV": 2.45, "ionisation_energy_hse06_eV": 8.5, "electron_affinity_hse06_eV": 2.23, "gap_at_face_eV": 4.97, "empty_surface_states_below_conduction_bottom_eV": 0.44, "tensile_surface_stress_averaged_over_directions_N_per_m": -0.2, "outer_atoms_move_out_from_slab_middle_A": {"F": -0.02}}, "ground_state": {"method": "r²SCAN", "program": "dft", "energy_above_hull_meV_per_atom": 0, "magnetic_order": "none"}, "notes_on_the_results": {"notes": ["The values leave out spin–orbit coupling, which takes the crystal's gap from 5.40 to 4.55 eV, and can move both band edges.", "The remaining notes are on the crystal's structure and ground state.", "Learned potentials relaxed some other structures of this formula and put them higher, and DFT didn't calculate them, so one may still be lower."]}, "run_times": {"this_property": ["The learned potential PET-OMat, first guess at the structure, which DFT may not use (12 atoms): 8 s on 4 vCPUs (Intel Xeon).", "The learned potential PET-OMat, screening and relaxations of candidate slabs, 3 runs (at most 128 atoms): from 27 s (1 face) to 5.4 min (12 faces) on 16 vCPUs, summing to 6.8 min.", "r²SCAN relaxation in a fixed cell, 6 runs (cell with vacuum): from 10 s (24 atoms, 16 k-points, 6 steps) to 50 s (60 atoms, 12 k-points, 7 steps) on 16 vCPUs (Intel Xeon), summing to 3.1 min.", "r²SCAN single point, 5 runs (cell with vacuum): from 12 s (36 atoms, 12 k-points) to 25 s (72 atoms, 9 k-points) on 16 vCPUs (Intel Xeon), summing to 90 s.", "r²SCAN single point, 7 runs: from 8 s (12 atoms, 72 k-points) to 23 s (24 atoms, 16 k-points, cell with vacuum) on 4 vCPUs (Intel Xeon), summing to 1.7 min.", "r²SCAN single point with band energies, 3 runs (cell with vacuum): from 29 s (36 atoms, 16 k-points, bands at 38 k-points) to 65 s (72 atoms, 9 k-points, bands at 20 k-points) on 16 vCPUs (Intel Xeon), summing to 2.3 min.", "r²SCAN single point with band energies, 2 runs (12 atoms, bands at 1 k-point): 5 s (32 k-points) and 5 s (4×4×4 k-mesh) on 4 vCPUs (Intel Xeon).", "HSE06 single point with band energies (12 atoms, 32 k-points, bands at 2 k-points): 12 s on 16 vCPUs (Intel Xeon).", "HSE06 single point, 3 runs (cell with vacuum): from 24 s (24 atoms, 9 k-points) to 67 s (36 atoms, 6 k-points) on 16 vCPUs (Intel Xeon), summing to 2.5 min.", "Together these used 4.5 vCPU-hours.", "These runs were for 3 cuts of its faces together."]}}